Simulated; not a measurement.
{"formula": "CaMnRhAs2", "space_group": "I-4m2", "property": "Bader charges", "method": {"name": "r²SCAN, with Bader's analysis of the density", "program": "our DFT code", "known_error": "In our tests on over 100 crystals, our DFT code's and VASP's mean charges of an element differed by 0.01 e in the median, and by about 0.3 e at most, in perchlorates, where our DFT code's match a calculation with all the electrons."}, "notes": ["A Bader charge is not an oxidation state: in a salt it's usually smaller, and in an alloy it also counts how the atoms share the space.", "Our own script averages the atoms' charges, and gives any maximum of the density on a bond between two like atoms of a non-metal or metalloid to those atoms.", "Electrons between the atoms, as in an electride, count as an atom's unless the density has a maximum there.", "The remaining notes are on the crystal's structure and ground state.", "r²SCAN can give a metal moments that are too large, or that the real one lacks, and can choose the wrong order."], "caution": "The crystal's structure or ground state is in some doubt; see the notes after the results.", "values": {"mean_charges_e": {"Ca": 1.44, "Mn": 0.81, "Rh": -0.54, "As": -0.85}, "mean_basin_volumes_Å3": {"Ca": 14.0, "Mn": 12.2, "Rh": 19.9, "As": 23.7}}, "structure": {"cell": {"a": 4.016, "c": 11.608}, "sites": [["Ca", "2a", 0, 0, 0], ["Mn", "2c", 0, 0.5, 0.25], ["Rh", "2d", 0, 0.5, 0.75], ["As", "4e", 0, 0, 0.3765]], "relaxed_in": "r²SCAN", "starting_structure": "a calculated one from the Alexandria database"}, "ground_state": {"method": "r²SCAN", "program": "our DFT code", "energy_above_hull_meV_per_atom": 97, "magnetic_order": "antiferromagnetic"}, "notes_on_the_results": {"notes": ["The remaining notes are on the crystal's structure and ground state.", "In its magnetic order, a distortion strains the crystal by up to 0.4% and shifts atoms by up to 0.02 Å, which is averaged out in the structure that is given."]}, "run_times": {"this_property": ["Our DFT code, r²SCAN single point with Bader charges (10 atoms, 480 k-points, spin-polarised): 47 s on 16 vCPUs (AMD EPYC)."]}}